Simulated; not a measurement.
{"formula": "Al4SiO8", "space_group": "C2/m", "property": "surface energy and band edges", "of": {"face": "(0 1 0)", "termination": "Al4SiO8, with Al4SiO8 at 1.43 Å beneath it as cut"}, "method": {"name": "r²SCAN on a slab, with HSE06 for the band edges that are marked so", "program": "dft", "known_error": "In our tests on ten faces, ionisation energies were on average 0.4 eV off in HSE06 and 0.8 in r²SCAN, and up to 1.1 and 1.7 too low (MgO), and seven faces' affinities 0.3 and 0.4 eV off on average, and up to 0.9 and 1.2; the surface energy is untested."}, "notes": ["The band edges are the crystal's own, and leave out the face's states in the gap.", "The cut breaks 13.9 Al–O (1.74 to 1.95 Å) and 4.6 Si–O (1.86 Å) bonds per nm², for the two new faces together.", "The slab is bare and stoichiometric. A learned potential (PET-OMat) chose its cut and starting positions, from which r²SCAN relaxed it, with its middle held. A reconstruction may have been missed.", "The remaining notes are on the crystal's structure and ground state.", "The gap in r²SCAN is typically 20 to 30% too narrow, by our tests."], "structure": {"cell": {"a": 11.779, "b": 2.854, "c": 9.036, "beta": 125.56}, "sites": [["Al", "4i", 0.2415, 0, 0.6399], ["Al", "4i", 0.4611, 0, 0.2804], ["Si", "2a", 0, 0, 0], ["O", "4i", 0.1116, 0, 0.6974], ["O", "4i", 0.1577, 0, 0.2116], ["O", "4i", 0.3558, 0, 0.5391], ["O", "4i", 0.4427, 0, 0.0728]], "relaxed_in": "r²SCAN", "starting_structure": "a calculated one from the Open Quantum Materials Database", "slab": {"atoms": 156, "thickness_A": 17.1, "surface_cell": {"a": 9.04, "b": 9.83, "gamma": 77.2}}}, "values": {"surface_energy_J_per_m2": 2.06, "ionisation_energy_eV": 6.63, "electron_affinity_eV": 1.1, "ionisation_energy_hse06_eV": 7.46, "electron_affinity_hse06_eV": 0.83, "gap_at_face_eV": 3.74, "empty_surface_states_below_conduction_bottom_eV": 1.8, "tensile_surface_stress_averaged_over_directions_N_per_m": 1.0, "outer_atoms_move_out_from_slab_middle_A": {"Al": -0.18, "Si": -0.45, "O": {"least": -0.22, "greatest": 0.18}}}, "ground_state": {"method": "r²SCAN", "program": "dft", "energy_above_hull_meV_per_atom": 61, "magnetic_order": "none"}, "run_times": {"this_property": ["The learned potential PET-OMat, first guess at the structure, which DFT may not use (13 atoms): 10 s on 4 vCPUs (Intel Xeon).", "The learned potential PET-OMat, screening and relaxations of candidate slabs, 3 runs (at most 128 atoms): from 63 s (1 face) to 15 min (15 faces) on 16 vCPUs, summing to 18 min.", "r²SCAN relaxation in a fixed cell (26 atoms, 18 k-points, cell with vacuum, 5 steps): 14 s on 4 vCPUs (AMD EPYC 9R45).", "r²SCAN relaxation in a fixed cell, 5 runs (cell with vacuum): from 13 s (39 atoms, 18 k-points, 5 steps) to 50 s (156 atoms, 4 k-points, 6 steps) on 16 vCPUs (AMD EPYC), summing to 2.7 min.", "r²SCAN single point, 5 runs: from 5 s (13 atoms, 120 k-points) to 36 s (26 atoms, 24 k-points, cell with vacuum) on 4 vCPUs, summing to 82 s.", "r²SCAN single point, 8 runs (cell with vacuum): from 12 s (39 atoms, 24 k-points) to 48 s (156 atoms, 9 k-points) on 16 vCPUs (AMD EPYC), summing to 3.3 min.", "r²SCAN single point with band energies, 3 runs (cell with vacuum): from 24 s (39 atoms, 24 k-points, bands at 44 k-points) to 82 s (156 atoms, 9 k-points, bands at 14 k-points) on 16 vCPUs (AMD EPYC), summing to 2.8 min.", "r²SCAN single point with band energies, 2 runs (13 atoms, bands at 1 k-point): 7 s (48 k-points) and 8 s (81 k-points) on 4 vCPUs (AMD EPYC).", "HSE06 single point with band energies (13 atoms, 48 k-points, bands at 1 k-point): 7 s on 16 vCPUs (AMD EPYC).", "HSE06 single point, 3 runs (cell with vacuum): from 17 s (26 atoms, 10 k-points) to 1.7 min (104 atoms, 4 k-points) on 16 vCPUs (AMD EPYC), summing to 3.0 min.", "Together these used 8.0 vCPU-hours.", "These runs were for 3 cuts of its faces together."]}}